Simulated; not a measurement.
{"material": "Pb on AlN(000-1)", "family": "contacts to nitride semiconductors", "design": {"semiconductor": "AlN", "face": "(000-1)", "contact": "Pb"}, "name": "Pb on AlN(000-1)", "semiconductor": "AlN", "semiconductor_face": "(000-1)", "contact": "Pb", "contact_structure": "fcc", "contact_space_group": "Fm-3m", "spin": "none, so any magnetic order is left out", "terminating_element": null, "segregated_element": null, "method": "Periodic cells of alternating semiconductor and contact, each with two interfaces and its own orientation of the contact, which takes the strain. The learned potential PET-MAD chose each cell's endings and arrangement. Our DFT code then relaxed all but the semiconductor's middle in r²SCAN (PAW, 480 eV). A barrier joins r²SCAN's Fermi level to the bulk's HSE06 band edges through the electrostatic potential in that middle, with spin–orbit coupling in the valence edge. It is the named face's, and the interface energy is the mean of that face's and the opposite one's. The interface energy is against the bulk semiconductor and the strained contact, whose strain energy is the learned potential's, at the chemical potentials given, which are in the middle of any range that is left free, and against the pure element for any added atoms. That with no reservoir has each cell at the potentials that favour it least, of those that the two crystals allow. A relaxation has settled once its forces are under 0.12 eV/Å and the next step promises under 0.03 eV, or once they are under 0.35 eV/Å and two steps have gained under 0.03 eV.", "check_against_measurements": {"summary": "This method failed its comparison with measurements on such contacts. Against published electron barriers of 13 contacts on GaN and AlN, it was 1.16 eV off (root mean square), though studies of n-type and p-type layers differ by more than that among themselves. Within one study, the difference between two contacts was 1.00 eV off, which is worse than the 0.42 eV of predicting none. AlGaN₂, BN, most compounds and interface energies are unchecked. That comparison came before the search was made to favour stoichiometric faces, and a rerun of most of its cases was still worse than predicting none. The calculated gaps of GaN and AlN are 3.15 and 5.61 eV, against a measured 3.43 (Liu et al., MRS Proceedings) and 6.02 (Physical Review B 82, 075208, 2010). So these values are this method's, and aren't known to be a real contact's.", "properties": {}}, "notes": ["on this polar face the barrier is rough, as the potential's slope in the semiconductor's middle is followed in a straight line to the face", "every interface is clean and at 0 K; the search lets the outer 3 to 4 Å of each crystal mix, which for a reactive metal can take up most or all of the contact, as that may be only 11 Å thick", "the search is short and can miss the lowest arrangement, and the barriers have no image lowering or band bending", "the k-mesh is shifted to leave out the zone's centre, so states at a band's very edge aren't sampled; a negative barrier means that the Fermi level lies in the band, and its size is rough", "VASP supplied the band edges' small steps from the k-mesh to the true extrema, and the spin–orbit shift", "in choosing the cells, any more or less N than a stoichiometric face has was priced at whichever end of the semiconductor's range of chemical potentials favours it least", "the search could add or remove outer atoms, so the element that meets the contact needn't be the one that usually ends this face"], "electron_barrier_eV": 3.66, "hole_barrier_eV": 1.94, "hse06_band_gap_eV": 5.61, "interface_energy_J_per_m2": 2.0, "interface_energy_with_no_reservoir_J_per_m2": 2.0, "values_are": "means over the cells", "cells_without_a_result": 0, "barrier_standard_error_eV": 0.19, "barrier_standard_error_is": "from the 0.27 eV by which such a contact's cells usually scatter", "chemical_potentials_against_the_elements_eV": {"Al": -1.63, "N": -1.63, "Pb": 0.0}, "cells": [{"contact_face": "(111)", "contact_strains_percent": [-0.3, -0.3], "area_angstrom2": 75.2, "formula": "Al81N81Pb35", "electron_barrier_eV": 3.55, "hole_barrier_eV": 2.06, "interface_energy_J_per_m2": 1.92, "rough_electron_barrier_at_the_opposite_face_eV": 1.79, "k_mesh": [4, 4, 1], "largest_force_eV_per_angstrom": 0.111, "relaxation_settled": true, "thickest_mixed_layer_angstrom": 0.0, "contact_atoms": 35, "contact_atoms_over_3.6_angstrom_from_the_semiconductors": 21, "structure_from_the_learned_potential": {"lattice_angstrom": [[9.318, 0.0, 0.0], [4.659, 8.069, 0.0], [1.186, 2.634, 37.853]], "species": ["Pb", "Pb", "Pb", "Pb", "Pb", "Pb", "Pb", "Pb", "Pb", "Pb", "Pb", "Pb", "Pb", "Pb", "Al", "Al", "Al", "Al", "Al", "Al", "Al", "Al", "Al", "N", "N", "N", "N", "N", "N", "N", "N", "N", "Al", "Al", "Al", "Al", "Al", "Al", "Al", "Al", "Al", "N", "N", "N", "N", "N", "N", "N", "N", "N", "Al", "Al", "Al", "Al", "Al", "Al", "Al", "Al", "Al", "N", "N", "N", "N", "N", "N", "N", "N", "N", "Al", "Al", "Al", "Al", "Al", "Al", "Al", "Al", "Al", "N", "N", "N", "N", "N", "N", "N", "N", "N", "Al", "Al", "Al", "Al", "Al", "Al", "Al", "Al", "Al", "N", "N", "N", "N", "N", "N", "N", "N", "N", "Al", "Al", "Al", "Al", "Al", "Al", "Al", "Al", "Al", "N", "N", "N", "N", "N", "N", "N", "N", "N", "Al", "Al", "Al", "Al", "Al", "Al", "Al", "Al", "Al", "N", "N", "N", "N", "N", "N", "N", "N", "N", "Al", "Al", "Al", "Al", "Al", "Al", "Al", "Al", "Al", "N", "N", "N", "N", "N", "N", "N", "N", "N", "Al", "Al", "Al", "Al", "Al", "Al", "Al", "Al", "Al", "N", "N", "N", "N", "N", "N", "N", "N", "N", "Pb", "Pb", "Pb", "Pb", "Pb", "Pb", "Pb", "Pb", "Pb", "Pb", "Pb", "Pb", "Pb", "Pb", "Pb", "Pb", "Pb", "Pb", "Pb", "Pb", "Pb"], "cartesian_positions_angstrom": [[9.789, 2.974, -16.109], [7.153, 5.254, -16.152], [4.459, 7.574, -16.145], [3.804, 4.115, -16.109], [6.467, 1.81, -16.08], [10.476, 6.407, -16.11], [3.173, 0.682, -16.139], [13.6, 7.52, -13.008], [2.847, 0.621, -13.011], [6.914, 5.297, -13.015], [9.575, 2.843, -12.935], [10.147, 6.462, -12.943], [3.662, 4.134, -12.931], [6.243, 1.795, -12.896], [6.213, 0.005, -10.255], [7.756, 2.684, -10.254], [4.664, 2.688, -10.256], [9.333, 5.411, -10.227], [4.648, 8.048, -10.22], [10.833, 2.685, -10.227], [3.099, 0.023, -10.222], [3.128, 5.348, -10.227], [6.238, 5.376, -10.224], [9.293, 3.617, -9.661], [3.087, 3.55, -9.659], [4.665, 0.898, -9.664], [7.764, 0.897, -9.664], [10.909, 6.276, -9.659], [6.209, 3.584, -9.663], [1.528, 0.896, -9.653], [4.673, 6.25, -9.655], [7.78, 6.299, -9.656], [7.762, 0.897, -7.736], [4.661, 0.898, -7.736], [9.309, 3.595, -7.73], [6.211, 3.584, -7.736], [3.101, 3.575, -7.729], [10.882, 6.278, -7.728], [1.544, 0.896, -7.728], [4.663, 6.268, -7.728], [7.769, 6.284, -7.728], [10.86, 2.69, -7.182], [9.323, 5.387, -7.182], [3.11, 5.37, -7.182], [6.212, 0.0, -7.182], [4.659, 2.689, -7.182], [3.104, 0.007, -7.183], [7.763, 2.688, -7.182], [6.22, 5.378, -7.183], [4.654, 8.063, -7.183], [-0.002, -0.002, -5.258], [10.868, 2.69, -5.258], [12.425, 5.377, -5.257], [7.765, 8.072, -5.258], [4.66, 2.689, -5.258], [6.215, 5.378, -5.258], [10.872, 8.069, -5.258], [7.764, 2.689, -5.258], [9.32, 5.381, -5.258], [7.765, 0.896, -4.694], [9.316, 3.587, -4.695], [10.872, 6.275, -4.695], [1.55, 0.896, -4.696], [3.104, 3.584, -4.695], [4.66, 6.274, -4.696], [4.659, 0.896, -4.694], [6.211, 3.586, -4.694], [7.765, 6.277, -4.696], [7.765, 0.897, -2.781], [9.318, 3.586, -2.781], [10.871, 6.276, -2.781], [1.553, 0.897, -2.781], [3.106, 3.586, -2.781], [4.659, 6.276, -2.781], [4.659, 0.897, -2.781], [6.212, 3.586, -2.781], [7.765, 6.276, -2.781], [0.0, 0.0, -2.193], [10.871, 2.69, -2.193], [12.424, 5.38, -2.193], [7.765, 8.069, -2.193], [4.659, 2.69, -2.193], [6.212, 5.38, -2.193], [10.871, 8.069, -2.193], [7.765, 2.69, -2.193], [9.318, 5.38, -2.193], [0.0, 0.0, -0.294], [10.871, 2.69, -0.294], [12.424, 5.38, -0.294], [7.765, 8.069, -0.294], [4.659, 2.69, -0.294], [6.212, 5.38, -0.294], [10.871, 8.069, -0.294], [7.765, 2.69, -0.294], [9.318, 5.38, -0.294], [7.765, 0.897, 0.294], [9.318, 3.586, 0.294], [10.871, 6.276, 0.294], [1.553, 0.897, 0.294], [3.106, 3.586, 0.294], [4.659, 6.276, 0.294], [4.659, 0.897, 0.294], [6.212, 3.586, 0.294], [7.765, 6.276, 0.294], [7.765, 0.897, 2.193], [9.318, 3.586, 2.193], [10.871, 6.276, 2.193], [1.553, 0.897, 2.193], [3.106, 3.586, 2.193], [4.659, 6.276, 2.193], [4.659, 0.897, 2.193], [6.212, 3.586, 2.193], [7.765, 6.276, 2.193], [0.0, 0.0, 2.781], [10.871, 2.69, 2.781], [12.424, 5.38, 2.781], [7.765, 8.069, 2.781], [4.659, 2.69, 2.781], [6.212, 5.38, 2.781], [10.871, 8.069, 2.781], [7.765, 2.69, 2.781], [9.318, 5.38, 2.781], [0.003, 0.003, 4.681], [10.875, 2.689, 4.684], [12.426, 5.376, 4.681], [7.764, 8.073, 4.684], [4.658, 2.687, 4.684], [6.212, 5.38, 4.682], [10.868, 8.07, 4.681], [7.766, 2.689, 4.682], [9.319, 5.38, 4.682], [7.763, 0.892, 5.264], [9.322, 3.584, 5.265], [10.875, 6.276, 5.264], [1.554, 0.899, 5.285], [3.108, 3.584, 5.285], [4.656, 6.279, 5.264], [4.656, 0.896, 5.285], [6.208, 3.583, 5.265], [7.765, 6.281, 5.265], [7.76, 0.888, 7.159], [10.881, 6.276, 7.159], [4.654, 6.285, 7.159], [9.325, 3.585, 7.164], [7.763, 6.283, 7.164], [6.208, 3.582, 7.164], [1.555, 0.907, 7.196], [4.65, 0.894, 7.197], [3.114, 3.58, 7.196], [6.204, 5.383, 7.718], [9.325, 5.385, 7.717], [7.767, 2.68, 7.718], [9.315, 0.006, 7.763], [10.868, 8.063, 7.763], [3.113, 5.379, 7.763], [7.755, 8.062, 7.799], [4.671, 2.685, 7.799], [10.87, 2.702, 7.799], [6.2, 5.387, 9.599], [9.333, 5.386, 9.598], [7.766, 2.673, 9.599], [9.308, 0.017, 9.666], [3.128, 5.38, 9.666], [10.863, 8.05, 9.666], [7.74, 8.032, 9.722], [4.706, 2.685, 9.722], [10.854, 2.731, 9.722], [4.673, 6.294, 10.218], [7.743, 0.898, 10.219], [10.881, 6.254, 10.219], [9.259, 3.62, 10.237], [7.766, 6.206, 10.237], [6.273, 3.62, 10.238], [1.534, 0.92, 10.268], [3.137, 3.592, 10.27], [4.649, 0.867, 10.268], [7.766, 4.483, 11.982], [4.872, 6.392, 12.531], [7.563, 1.015, 12.535], [10.87, 6.032, 12.535], [1.354, 1.272, 12.572], [3.541, 3.574, 12.573], [4.441, 0.531, 12.573], [12.406, 7.152, 15.91], [8.41, 2.547, 15.929], [9.074, 5.994, 15.929], [5.754, 4.844, 15.933], [2.396, 3.692, 15.937], [5.096, 1.412, 15.945], [1.771, 0.214, 15.945], [6.437, 2.914, 18.716], [9.739, 4.085, 18.716], [3.764, 5.22, 18.692], [10.412, 7.521, 18.688], [7.078, 6.358, 18.713], [9.082, 0.617, 18.69], [3.092, 1.767, 18.685]]}, "structure_relaxed_in_r2scan": {"lattice_angstrom": [[9.318, 0.0, 0.0], [4.659, 8.069, 0.0], [1.621, 2.744, 37.802]], "species": ["Pb", "Pb", "Pb", "Pb", "Pb", "Pb", "Pb", "Pb", "Pb", "Pb", "Pb", "Pb", "Pb", "Pb", "Al", "Al", "Al", "Al", "Al", "Al", "Al", "Al", "Al", "N", "N", "N", "N", "N", "N", "N", "N", "N", "Al", "Al", "Al", "Al", "Al", "Al", "Al", "Al", "Al", "N", "N", "N", "N", "N", "N", "N", "N", "N", "Al", "Al", "Al", "Al", "Al", "Al", "Al", "Al", "Al", "N", "N", "N", "N", "N", "N", "N", "N", "N", "Al", "Al", "Al", "Al", "Al", "Al", "Al", "Al", "Al", "N", "N", "N", "N", "N", "N", "N", "N", "N", "Al", "Al", "Al", "Al", "Al", "Al", "Al", "Al", "Al", "N", "N", "N", "N", "N", "N", "N", "N", "N", "Al", "Al", "Al", "Al", "Al", "Al", "Al", "Al", "Al", "N", "N", "N", "N", "N", "N", "N", "N", "N", "Al", "Al", "Al", "Al", "Al", "Al", "Al", "Al", "Al", "N", "N", "N", "N", "N", "N", "N", "N", "N", "Al", "Al", "Al", "Al", "Al", "Al", "Al", "Al", "Al", "N", "N", "N", "N", "N", "N", "N", "N", "N", "Al", "Al", "Al", "Al", "Al", "Al", "Al", "Al", "Al", "N", "N", "N", "N", "N", "N", "N", "N", "N", "Pb", "Pb", "Pb", "Pb", "Pb", "Pb", "Pb", "Pb", "Pb", "Pb", "Pb", "Pb", "Pb", "Pb", "Pb", "Pb", "Pb", "Pb", "Pb", "Pb", "Pb"], "cartesian_positions_angstrom": [[9.617, 2.989, -16.114], [6.942, 5.17, -16.153], [4.283, 7.541, -16.18], [3.711, 4.002, -16.176], [6.395, 1.79, -15.995], [10.339, 6.339, -16.171], [2.979, 0.651, -16.162], [13.839, 7.6, -13.056], [2.995, 0.536, -13.033], [6.994, 5.317, -13.009], [9.812, 2.775, -12.971], [10.225, 6.492, -12.947], [3.731, 4.343, -12.99], [6.324, 1.925, -12.851], [6.217, 0.001, -10.28], [7.754, 2.678, -10.277], [4.687, 2.684, -10.281], [9.333, 5.422, -10.269], [4.654, 8.043, -10.248], [10.833, 2.686, -10.26], [3.102, 0.036, -10.241], [3.14, 5.335, -10.248], [6.253, 5.382, -10.25], [9.292, 3.622, -9.673], [3.1, 3.54, -9.668], [4.673, 0.897, -9.663], [7.773, 0.887, -9.667], [10.92, 6.269, -9.662], [6.219, 3.595, -9.656], [1.529, 0.898, -9.657], [4.682, 6.249, -9.661], [7.787, 6.314, -9.655], [7.769, 0.894, -7.752], [4.668, 0.898, -7.749], [9.311, 3.6, -7.754], [6.217, 3.589, -7.747], [3.107, 3.57, -7.75], [10.89, 6.275, -7.747], [1.546, 0.899, -7.745], [4.671, 6.266, -7.746], [7.777, 6.29, -7.744], [10.862, 2.693, -7.178], [9.328, 5.389, -7.175], [3.118, 5.367, -7.177], [6.218, -0.002, -7.175], [4.665, 2.689, -7.173], [3.108, 0.013, -7.173], [7.769, 2.688, -7.177], [6.228, 5.382, -7.172], [4.659, 8.061, -7.174], [0.001, -0.002, -5.264], [10.869, 2.691, -5.265], [12.429, 5.375, -5.264], [7.767, 8.074, -5.263], [4.662, 2.69, -5.264], [6.218, 5.38, -5.262], [10.874, 8.069, -5.264], [7.767, 2.69, -5.265], [9.322, 5.383, -5.264], [7.767, 0.897, -4.69], [9.318, 3.589, -4.69], [10.877, 6.276, -4.69], [1.553, 0.898, -4.69], [3.107, 3.583, -4.69], [4.662, 6.274, -4.69], [4.663, 0.897, -4.689], [6.215, 3.587, -4.69], [7.769, 6.28, -4.69], [7.765, 0.897, -2.781], [9.318, 3.586, -2.781], [10.871, 6.276, -2.781], [1.553, 0.897, -2.781], [3.106, 3.586, -2.781], [4.659, 6.276, -2.781], [4.659, 0.897, -2.781], [6.212, 3.586, -2.781], [7.765, 6.276, -2.781], [0.0, 0.0, -2.193], [10.871, 2.69, -2.193], [12.424, 5.38, -2.193], [7.765, 8.069, -2.193], [4.659, 2.69, -2.193], [6.212, 5.38, -2.193], [10.871, 8.069, -2.193], [7.765, 2.69, -2.193], [9.318, 5.38, -2.193], [0.0, 0.0, -0.294], [10.871, 2.69, -0.294], [12.424, 5.38, -0.294], [7.765, 8.069, -0.294], [4.659, 2.69, -0.294], [6.212, 5.38, -0.294], [10.871, 8.069, -0.294], [7.765, 2.69, -0.294], [9.318, 5.38, -0.294], [7.765, 0.897, 0.294], [9.318, 3.586, 0.294], [10.871, 6.276, 0.294], [1.553, 0.897, 0.294], [3.106, 3.586, 0.294], [4.659, 6.276, 0.294], [4.659, 0.897, 0.294], [6.212, 3.586, 0.294], [7.765, 6.276, 0.294], [7.765, 0.897, 2.193], [9.318, 3.586, 2.193], [10.871, 6.276, 2.193], [1.553, 0.897, 2.193], [3.106, 3.586, 2.193], [4.659, 6.276, 2.193], [4.659, 0.897, 2.193], [6.212, 3.586, 2.193], [7.765, 6.276, 2.193], [0.0, 0.0, 2.781], [10.871, 2.69, 2.781], [12.424, 5.38, 2.781], [7.765, 8.069, 2.781], [4.659, 2.69, 2.781], [6.212, 5.38, 2.781], [10.871, 8.069, 2.781], [7.765, 2.69, 2.781], [9.318, 5.38, 2.781], [0.001, 0.002, 4.684], [10.873, 2.688, 4.686], [12.424, 5.375, 4.684], [7.762, 8.071, 4.686], [4.655, 2.686, 4.686], [6.209, 5.379, 4.686], [10.866, 8.069, 4.683], [7.763, 2.687, 4.686], [9.318, 5.379, 4.686], [7.762, 0.89, 5.258], [9.32, 3.582, 5.259], [10.874, 6.277, 5.257], [1.553, 0.898, 5.281], [3.106, 3.582, 5.281], [4.654, 6.279, 5.257], [4.654, 0.895, 5.28], [6.206, 3.582, 5.261], [7.763, 6.28, 5.259], [7.759, 0.887, 7.158], [10.877, 6.275, 7.156], [4.653, 6.28, 7.156], [9.322, 3.581, 7.162], [7.76, 6.281, 7.161], [6.203, 3.578, 7.164], [1.554, 0.902, 7.195], [4.649, 0.892, 7.194], [3.108, 3.577, 7.194], [6.2, 5.38, 7.707], [9.323, 5.383, 7.703], [7.763, 2.678, 7.708], [9.312, 0.001, 7.753], [10.866, 8.063, 7.755], [3.109, 5.377, 7.749], [7.756, 8.061, 7.788], [4.663, 2.682, 7.793], [10.867, 2.696, 7.79], [6.2, 5.378, 9.594], [9.324, 5.382, 9.586], [7.761, 2.678, 9.595], [9.306, 0.006, 9.661], [3.117, 5.38, 9.655], [10.866, 8.055, 9.663], [7.748, 8.026, 9.717], [4.697, 2.69, 9.724], [10.841, 2.721, 9.722], [4.667, 6.282, 10.202], [7.749, 0.899, 10.207], [10.873, 6.257, 10.192], [9.257, 3.62, 10.211], [7.762, 6.204, 10.209], [6.265, 3.613, 10.216], [1.538, 0.906, 10.247], [3.12, 3.594, 10.252], [4.652, 0.87, 10.264], [7.779, 4.488, 11.996], [4.86, 6.295, 12.522], [7.631, 1.076, 12.529], [10.792, 6.038, 12.512], [1.446, 1.04, 12.567], [3.371, 3.634, 12.57], [4.575, 0.595, 12.589], [12.263, 7.251, 15.928], [8.371, 2.638, 15.964], [9.038, 6.096, 15.848], [5.748, 4.868, 15.936], [2.269, 3.827, 15.935], [5.007, 1.526, 15.975], [1.763, 0.266, 16.054], [6.515, 2.9, 18.71], [9.811, 4.082, 18.652], [3.81, 5.221, 18.558], [10.421, 7.511, 18.632], [7.206, 6.302, 18.648], [9.117, 0.592, 18.621], [3.173, 1.698, 18.669]]}}, {"contact_face": "(111)", "contact_strains_percent": [1.5, 1.5], "area_angstrom2": 33.4, "formula": "Al36N36Pb17", "electron_barrier_eV": 3.78, "hole_barrier_eV": 1.83, "interface_energy_J_per_m2": 2.09, "rough_electron_barrier_at_the_opposite_face_eV": 1.86, "k_mesh": [6, 6, 1], "largest_force_eV_per_angstrom": 0.02, "relaxation_settled": true, "thickest_mixed_layer_angstrom": 0.0, "contact_atoms": 17, "contact_atoms_over_3.6_angstrom_from_the_semiconductors": 11, "structure_from_the_learned_potential": {"lattice_angstrom": [[6.212, 0.0, 0.0], [3.106, 5.38, 0.0], [-0.002, 0.945, 39.688]], "species": ["Pb", "Pb", "Pb", "Pb", "Pb", "Pb", "Pb", "Pb", "Al", "Al", "Al", "Al", "N", "N", "N", "N", "Al", "Al", "Al", "Al", "N", "N", "N", "N", "Al", "Al", "Al", "Al", "N", "N", "N", "N", "Al", "Al", "Al", "Al", "N", "N", "N", "N", "Al", "Al", "Al", "Al", "N", "N", "N", "N", "Al", "Al", "Al", "Al", "N", "N", "N", "N", "Al", "Al", "Al", "Al", "N", "N", "N", "N", "Al", "Al", "Al", "Al", "N", "N", "N", "N", "Al", "Al", "Al", "Al", "N", "N", "N", "N", "Pb", "Pb", "Pb", "Pb", "Pb", "Pb", "Pb", "Pb", "Pb"], "cartesian_positions_angstrom": [[5.202, 1.78, -18.346], [2.029, 0.037, -18.35], [2.106, 3.644, -18.339], [6.2, 3.613, -15.566], [3.11, 1.827, -15.566], [7.194, 1.773, -12.994], [4.214, -0.005, -12.994], [4.13, 3.696, -12.977], [6.241, 5.373, -10.241], [7.747, 2.669, -10.239], [4.653, 2.716, -10.236], [9.321, 5.376, -10.209], [1.57, 0.87, -9.662], [4.676, 0.921, -9.662], [3.079, 3.584, -9.66], [6.214, 3.587, -9.656], [6.213, 3.587, -7.734], [1.559, 0.891, -7.73], [4.662, 0.905, -7.73], [3.098, 3.584, -7.729], [6.22, 5.379, -7.183], [7.762, 2.683, -7.182], [3.107, 5.379, -7.186], [4.657, 2.696, -7.182], [0.001, -0.0, -5.258], [7.764, 2.687, -5.257], [6.215, 5.379, -5.258], [4.659, 2.692, -5.257], [4.66, 0.897, -4.696], [6.212, 3.586, -4.695], [1.554, 0.894, -4.696], [3.104, 3.586, -4.696], [4.659, 0.897, -2.781], [6.212, 3.586, -2.781], [1.553, 0.897, -2.781], [3.106, 3.586, -2.781], [0.0, 0.0, -2.193], [7.765, 2.69, -2.193], [6.212, 5.38, -2.193], [4.659, 2.69, -2.193], [0.0, 0.0, -0.294], [7.765, 2.69, -0.294], [6.212, 5.38, -0.294], [4.659, 2.69, -0.294], [4.659, 0.897, 0.294], [6.212, 3.586, 0.294], [1.553, 0.897, 0.294], [3.106, 3.586, 0.294], [4.659, 0.897, 2.193], [6.212, 3.586, 2.193], [1.553, 0.897, 2.193], [3.106, 3.586, 2.193], [0.0, 0.0, 2.781], [7.765, 2.69, 2.781], [6.212, 5.38, 2.781], [4.659, 2.69, 2.781], [0.001, 0.002, 4.68], [7.77, 2.69, 4.682], [6.213, 5.377, 4.686], [4.656, 2.69, 4.682], [4.66, 0.897, 5.272], [6.212, 3.578, 5.264], [1.552, 0.896, 5.271], [3.106, 3.594, 5.28], [6.212, 3.566, 7.161], [1.553, 0.899, 7.173], [4.661, 0.899, 7.173], [3.107, 3.604, 7.188], [6.213, 5.36, 7.719], [1.562, 2.69, 7.765], [4.652, 2.69, 7.765], [6.213, 0.021, 7.796], [6.215, 5.325, 9.59], [1.579, 2.679, 9.673], [4.636, 2.678, 9.674], [6.214, 0.054, 9.725], [6.213, 3.539, 10.213], [3.107, 3.624, 10.246], [4.593, 0.893, 10.266], [1.623, 0.893, 10.266], [3.096, 0.986, 12.252], [6.211, 3.134, 12.517], [3.104, 4.142, 12.549], [6.222, 0.988, 15.701], [6.221, 4.607, 15.788], [3.117, 2.744, 15.811], [4.125, 4.569, 18.512], [4.134, 0.975, 18.537], [7.226, 2.776, 18.51]]}, "structure_relaxed_in_r2scan": {"lattice_angstrom": [[6.212, 0.0, 0.0], [3.106, 5.38, 0.0], [-0.118, 1.185, 39.616]], "species": ["Pb", "Pb", "Pb", "Pb", "Pb", "Pb", "Pb", "Pb", "Al", "Al", "Al", "Al", "N", "N", "N", "N", "Al", "Al", "Al", "Al", "N", "N", "N", "N", "Al", "Al", "Al", "Al", "N", "N", "N", "N", "Al", "Al", "Al", "Al", "N", "N", "N", "N", "Al", "Al", "Al", "Al", "N", "N", "N", "N", "Al", "Al", "Al", "Al", "N", "N", "N", "N", "Al", "Al", "Al", "Al", "N", "N", "N", "N", "Al", "Al", "Al", "Al", "N", "N", "N", "N", "Al", "Al", "Al", "Al", "N", "N", "N", "N", "Pb", "Pb", "Pb", "Pb", "Pb", "Pb", "Pb", "Pb", "Pb"], "cartesian_positions_angstrom": [[5.159, 1.772, -18.229], [2.016, 0.07, -18.332], [2.052, 3.596, -18.324], [6.102, 3.64, -15.5], [3.118, 1.876, -15.496], [7.148, 1.917, -13.003], [4.15, 0.117, -12.993], [4.068, 3.784, -12.93], [6.235, 5.379, -10.271], [7.748, 2.678, -10.264], [4.657, 2.71, -10.276], [9.327, 5.368, -10.264], [1.566, 0.879, -9.668], [4.68, 0.914, -9.669], [3.083, 3.577, -9.657], [6.211, 3.592, -9.662], [6.212, 3.588, -7.752], [1.558, 0.89, -7.752], [4.667, 0.902, -7.754], [3.099, 3.582, -7.748], [6.22, 5.381, -7.175], [7.76, 2.683, -7.172], [3.108, 5.377, -7.175], [4.658, 2.693, -7.173], [0.001, -0.001, -5.266], [7.764, 2.687, -5.265], [6.215, 5.38, -5.266], [4.659, 2.69, -5.266], [4.661, 0.897, -4.688], [6.212, 3.586, -4.688], [1.554, 0.894, -4.688], [3.105, 3.585, -4.689], [4.659, 0.897, -2.781], [6.212, 3.586, -2.781], [1.553, 0.897, -2.781], [3.106, 3.586, -2.781], [0.0, 0.0, -2.193], [7.765, 2.69, -2.193], [6.212, 5.38, -2.193], [4.659, 2.69, -2.193], [0.0, 0.0, -0.294], [7.765, 2.69, -0.294], [6.212, 5.38, -0.294], [4.659, 2.69, -0.294], [4.659, 0.897, 0.294], [6.212, 3.586, 0.294], [1.553, 0.897, 0.294], [3.106, 3.586, 0.294], [4.659, 0.897, 2.193], [6.212, 3.586, 2.193], [1.553, 0.897, 2.193], [3.106, 3.586, 2.193], [0.0, 0.0, 2.781], [7.765, 2.69, 2.781], [6.212, 5.38, 2.781], [4.659, 2.69, 2.781], [0.001, 0.001, 4.686], [7.769, 2.688, 4.688], [6.212, 5.375, 4.691], [4.656, 2.689, 4.688], [4.66, 0.896, 5.264], [6.213, 3.577, 5.258], [1.553, 0.896, 5.264], [3.107, 3.592, 5.271], [6.213, 3.563, 7.162], [1.554, 0.895, 7.173], [4.66, 0.896, 7.173], [3.107, 3.601, 7.185], [6.213, 5.356, 7.71], [1.563, 2.687, 7.75], [4.651, 2.687, 7.75], [6.213, 0.019, 7.776], [6.214, 5.322, 9.59], [1.58, 2.674, 9.666], [4.636, 2.675, 9.666], [6.213, 0.049, 9.712], [6.214, 3.532, 10.198], [3.107, 3.625, 10.224], [4.596, 0.89, 10.241], [1.62, 0.888, 10.241], [3.101, 0.972, 12.268], [6.218, 3.123, 12.517], [3.112, 4.124, 12.546], [6.289, 0.873, 15.683], [6.267, 4.634, 15.79], [3.072, 2.689, 15.83], [4.096, 4.625, 18.517], [4.112, 1.057, 18.499], [7.169, 2.834, 18.453]]}}], "run_times": ["structure search with the learned potential PET-MAD, 2 runs (89 to 197 atoms): 535 to 589 s each on 16 vCPUs (AMD EPYC, Intel Xeon).", "r²SCAN relaxation in our DFT code, 2 runs (89 to 197 atoms): 271 to 534 s each on 16 vCPUs (AMD EPYC, Intel Xeon).", "r²SCAN single point in our DFT code (197 atoms): 829 s on 16 vCPUs (AMD EPYC).", "r²SCAN single point in our DFT code (89 atoms): 102 s on 16 vCPUs (Intel Xeon)."]}